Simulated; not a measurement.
{"formula": "La8CoRuPt2", "space_group": "P2/m", "property": "electric field gradients and quadrupole couplings", "method": {"name": "r²SCAN", "program": "dft", "known_error": "These runs use's own PAW data, which differ from the ground state's."}, "notes": ["The gradients are for atoms at rest. Vzz is the tensor's principal value of largest size. A coupling is the size of eQVzz/h, for the isotope's tabulated quadrupole moment Q (Stone, IAEA, INDC(NDS)-0833, 2021). A site's number counts its element's sites in the structure's order.", "Spin–orbit coupling is left out, which can move the gradients at and beside Pt. In our tests it moved some heavy elements' by next to nothing, and Bi's in Bi₂Se₃ by over half.", "We haven't compared a gradient at Pt with measurement, so the known error doesn't cover it.", "The remaining notes are on the crystal's structure and ground state.", "r²SCAN puts the magnetic metals Cr, Fe and Co too low in energy beside many of their compounds, so one that has been made can seem unstable, most of all where that element is among its competing phases."], "caution": "Some of these results are doubtful; see the notes after them.", "structure": {"cell": {"a": 6.58, "b": 8.572, "c": 6.935, "beta": 91.39}, "sites": [["La", "2m", 0.3605, 0, 0.2512], ["La", "2n", 0.3616, 0.5, 0.2518], ["La", "4o", 0.1387, 0.2444, 0.7824], ["Co", "1a", 0, 0, 0], ["Ru", "1b", 0, 0.5, 0], ["Pt", "2l", 0.5, 0.2495, 0.5]], "relaxed_in": "r²SCAN", "starting_structure": "a calculated one from the Alexandria database"}, "values": {"sites": {"La1": {"Vzz_1e21_V_per_m2": 8.82, "asymmetry": 0.28, "isotope": "139La", "quadrupole_coupling_size_MHz": 43.9, "highest_NQR_line_MHz": 9.34}, "La2": {"Vzz_1e21_V_per_m2": 7.44, "asymmetry": 0.27, "isotope": "139La", "quadrupole_coupling_size_MHz": 37.1, "highest_NQR_line_MHz": 7.88}, "La3": {"Vzz_1e21_V_per_m2": 5.64, "asymmetry": 0.64, "isotope": "139La", "quadrupole_coupling_size_MHz": 28.1, "highest_NQR_line_MHz": 5.77}, "Co": {"Vzz_1e21_V_per_m2": 4.7, "asymmetry": 0.73, "isotope": "59Co", "quadrupole_coupling_size_MHz": 47.7, "highest_NQR_line_MHz": 9.64}, "Ru": {"Vzz_1e21_V_per_m2": 8.05, "asymmetry": 0.49, "isotope": "101Ru", "quadrupole_coupling_size_MHz": 89.5, "highest_NQR_line_MHz": 25.7}, "Pt": {"Vzz_1e21_V_per_m2": -33.3, "asymmetry": 0.5, "Vzz_axis": "at 87° to its shortest bond (to La)"}}}, "ground_state": {"method": "r²SCAN", "program": "dft", "energy_above_hull_meV_per_atom": 80, "magnetic_order": "none"}, "notes_on_the_results": {"notes": ["By Löwdin's projections in the DFT code, Pt's d orbitals hold 8.95 electrons, and dxy + dx²−y² − (dxz + dyz)/2 − dz² is −0.04, with z along the axis of Vzz. These counts move charge from anions to cations, so they compare only between sites with like neighbours, and to about 0.03 electron. A positive imbalance makes Vzz more positive, but uneven p orbitals, which aren't counted, often outweigh it.", "The gradient at Pt is what is left of large parts that cancel.", "At La1, La2, La3, Co and Ru, a coarser mesh of k-points may change the gradient by up to a quarter, or by 0.04 × 10²¹ V/m² where it is small."]}, "run_times": {"this_property": ["r²SCAN single point with electric field gradients (12 atoms, 480 k-points): 4.3 min on 4 vCPUs (Intel Xeon).", "r²SCAN single point with electric field gradients on a coarser k-mesh as a check (12 atoms, 224 k-points): 2.8 min on 4 vCPUs (Intel Xeon).", "r²SCAN single point (12 atoms, 224 k-points): 40 s on 16 vCPUs (Intel Xeon).", "Together these used 39 vCPU-minutes."]}}